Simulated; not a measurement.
{"formula": "ThTi2O6", "space_group": "C2/c", "property": "Seebeck coefficient against doping and temperature", "of": {"carriers": "electrons"}, "method": {"name": "Boltzmann equation at a constant relaxation time, on HSE06's bands with spin–orbit coupling, as our own script fitted them to its levels and r²SCAN's", "program": "The DFT code and BoltzTraP2 26.3.1", "known_error": "In our only tests with gaps over 1 eV in r²SCAN, on three oxides and TiCoSb, whose gaps reach 2.2 eV, it fell short of all 14 measured coefficients, typically by a third."}, "notes": ["BoltzTraP2 interpolated the bands from 240 k-points that symmetry leaves distinct, and misses further points near the edges by about 2 meV.", "Each mass is that of one parabolic band with as many electrons and the same conductivity or Seebeck coefficient.", "The values without an axis are for grains of all orientations side by side. In so low a symmetry the axes are the conductivity's principal ones, which are found anew at each doping and temperature.", "While one sign of carrier conducts, the coefficient depends on how the relaxation time changes with energy, and not on its length. The second set of values has scattering in proportion to the density of states, which in doped crystals missed measurements by more, nearly always falling short, and sometimes had the wrong sign.", "Doping only moves the Fermi level in the static crystal's bands, which is crude at 10²¹ per cm³. Phonon drag and polarons are left out, and whether the crystal can be so doped or so heated isn't calculated.", "The remaining notes are on the crystal's structure and ground state.", "In a wide-gap oxide of Ti, V, Nb, Ta, Mo or W, the gap in r²SCAN is typically 0 to 15% below the measured edge of absorption, by our tests."], "caution": "Some of these results are doubtful; see the notes after them.", "values": {"net_doping_per_cm3": [1e+18, 1e+19, 1e+20, 1e+21], "seebeck_coefficient_microvolt_per_K": {"300 K": [-747, -548, -352, -166], "600 K": [-815, -617, -419, -221], "900 K": [-850, -652, -454, -256]}, "seebeck_coefficient_with_scattering_by_density_of_states_microvolt_per_K": {"300 K": [-673, -475, -279, -102], "600 K": [-770, -572, -374, -182], "900 K": [-822, -624, -425, -230]}, "seebeck_coefficient_by_axis_microvolt_per_K": {"best conducting": {"300 K": [-729, -531, -334, -149], "600 K": [-804, -606, -407, -212], "900 K": [-844, -645, -447, -250]}, "second": {"300 K": [-780, -582, -384, -191], "600 K": [-832, -633, -435, -236], "900 K": [-863, -664, -466, -267]}, "third": {"300 K": [-761, -563, -366, -178], "600 K": [-821, -623, -424, -226], "900 K": [-849, -651, -452, -253]}}, "conductivity_over_relaxation_time_1e18_per_ohm_m_s": {"300 K": [0.0063, 0.063, 0.62, 5.4], "600 K": [0.0038, 0.038, 0.38, 3.5], "900 K": [0.0027, 0.027, 0.27, 2.6]}, "conductivity_over_relaxation_time_by_axis_1e18_per_ohm_m_s": {"best conducting": {"300 K": [0.011, 0.11, 1.1, 8.7], "600 K": [0.0059, 0.059, 0.58, 5.2], "900 K": [0.004, 0.04, 0.4, 3.7]}, "second": {"300 K": [0.0041, 0.041, 0.41, 4.1], "600 K": [0.0031, 0.031, 0.31, 2.9], "900 K": [0.0024, 0.024, 0.23, 2.2]}, "third": {"300 K": [0.0039, 0.039, 0.38, 3.5], "600 K": [0.0026, 0.026, 0.26, 2.4], "900 K": [0.0019, 0.019, 0.19, 1.8]}}, "fermi_level_above_the_conduction_band_bottom_eV": {"300 K": [-0.16, -0.1, -0.04, 0.03], "600 K": [-0.39, -0.27, -0.15, -0.03], "900 K": [-0.64, -0.46, -0.28, -0.1]}, "conductivity_mass_in_electron_masses": {"300 K": [4.5, 4.5, 4.6, 5.2], "600 K": [7.3, 7.3, 7.4, 8.0], "900 K": [10, 10, 10, 11]}, "seebeck_mass_in_electron_masses": {"300 K": [7.1, 7.1, 7.1, 7.1], "600 K": [6.0, 6.0, 6.0, 5.8], "900 K": [5.3, 5.3, 5.3, 5.1]}, "highest_power_factor_over_relaxation_time_1e10_W_per_m_K2_s": {"300 K": 15, "600 K": 17, "900 K": 17}, "doping_at_that_power_factor_per_cm3": {"300 K": 9e+20, "600 K": 1e+21, "900 K": 1e+21}, "seebeck_coefficient_at_that_power_factor_microvolt_per_K": {"300 K": -172, "600 K": -221, "900 K": -256}, "gap_of_these_bands_eV": 4.87}, "structure": {"cell": {"a": 10.824, "b": 8.594, "c": 5.199, "beta": 115.1}, "sites": [["Th", "4e", 0, 0.1904, 0.25], ["Ti", "8f", 0.2308, 0.4182, 0.9409], ["O", "8f", 0.1369, 0.0413, 0.6524], ["O", "8f", 0.1406, 0.2577, 0.0317], ["O", "8f", 0.1395, 0.411, 0.5326]], "relaxed_in": "r²SCAN", "starting_structure": "a measured one from the Crystallography Open Database"}, "ground_state": {"method": "r²SCAN", "program": "dft", "energy_above_hull_meV_per_atom": 2, "magnetic_order": "none"}, "notes_on_the_results": {"notes": ["The bands are r²SCAN's, corrected by a fit to HSE06's own levels at 41 k-points. Near the edges the fit misses a point that is left out of it by about 5 meV, on average.", "The bands have a gap of 4.87 eV, against a gap of 3.64 eV in r²SCAN with spin–orbit coupling. HSE06 places f bands only roughly, so these results would be unreliable if the narrow f bands of Th lay near a band edge, which this calculation doesn't tell.", "Within 0.3 eV of their bottom, the conduction bands have minima at a point near k = (0.47, 0, −0.39) (2 valleys), at the zone-boundary point k = (0, 0, 0.5) (one valley, 0.05 eV higher), at a point near k = (0.27, 0, −0.1) (2 valleys, 0.24 eV higher), at the zone-boundary point k = (0.5, 0.5, −0.5) (2 valleys, 0.26 eV higher) and further off at other points. Here k is in the reciprocal axes of the conventional cell. Valleys with a barrier of under 15 meV between them count as one.", "The highest power factor is sought among the dopings of 10¹⁷ to 10²¹ per cm³ that give the coefficient the carriers' own sign, and leave the Fermi level within 0.5 eV of the gap. At 600 and 900 K it is still rising at one of those limits."]}, "run_times": {"this_property": ["r²SCAN+SOC single point with band energies, 6 runs (18 atoms, 45 k-points): from 14 s (bands at 11 k-points) to 41 s (bands at 89 k-points) on 16 vCPUs (AMD EPYC), summing to 2.6 min.", "Gaussian-process model of a hybrid's correction to the bands, 3 runs: 3 to 4 s each on 4 vCPUs (Intel Xeon), summing to 10 s.", "HSE06+SOC single point with band energies, 3 runs (18 atoms, 24 k-points, light settings): from 2.2 min (bands at 9 k-points) to 2.6 min (bands at 12 k-points) on 16 vCPUs (AMD EPYC), summing to 7.2 min.", "BoltzTraP2, band interpolation and Boltzmann transport (18 atoms, 25 bands, 240 irreducible k-points): 11 s on 4 vCPUs (Intel Xeon).", "BoltzTraP2, band interpolation and search for valleys (18 atoms, 25 bands, 240 irreducible k-points): 5 s on 4 vCPUs (Intel Xeon).", "Together these used 2.6 vCPU-hours."]}}